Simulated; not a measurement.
{"material": "amorphous SiO₂/largely crystalline HfO₂ with an oxide layer of 75% Ta and 25% Cs", "family": "dipole layers between amorphous silica and largely crystalline hafnia", "design": {"dopant": "Ta", "codopant": "Cs", "share": 25}, "added_cations_1e14_per_cm2": {"Cs": 1.81, "Ta": 5.44}, "method": "Learned potentials made this structure. NEP89 quenched the two films, and PET-MAD relaxed them, and then, with every mass set to 25 u, melted the middle of the stack at 5000 K, held it at 3200 K for 4.5 ps, cooled it to 1400 K in 9 ps and then to 100 K, and relaxed it. r²SCAN at 500 eV (PAW, Γ point, dipole correction) then relaxed it for up to 12 steps, towards 0.12 eV/Å. Atoms tagged 0 stayed where the potentials put them, and those tagged 2 moved as one body. The undoped stacks' and crystalline oxides' values were calculated beforehand in the DFT code, with the same PAW files. A threshold shift is the vacuum step of a blank, which is the same stack with a layer of HfO₂, less this stack's.", "check_against_measurements": "This method missed its check: for six elements, differences between mean shifts were 0.32 V off, where 0.25 was allowed and predicting no change gives 0.44. That supports a large change's direction, and not its size. The other quantities are unchecked. No measured shift was compared for Cs.", "limits": "There is no silicon channel, gate metal or fixed charge, and the layer was put at the interface by hand. The potentials have no explicit long-range electrostatics. PET-MAD's energies favour large dipoles more than r²SCAN's do, so it probably exaggerates differences between layers. The slab's free faces can set its gap. The melt's height is fixed by an assumed volume for each oxide, which the added thickness mostly repeats.", "note": "This is one small glass. Its step scatters from glass to glass by 0.6 to 1.2 V, depending on the layer, so only the mean of many is a prediction. A state's shares are as the DFT code divides it among the atoms, and another division would give other shares.", "zero_of_the_shifts": "The blank only adds HfO₂ to HfO₂, which should shift nothing, yet its vacuum step lies 0.26 ± 0.05 V from that of the stack with no layer, for an unknown cause. So the zero of these shifts is unsure by about that much, and those from the blank were mostly more negative than the measured ones.", "threshold_shift_of_all_cells_V": {"mean": -0.837, "standard_error": 0.093, "cells": 128, "mean_from_the_stack_with_no_layer": -0.572}, "r2SCAN": {"vacuum_step_hafnia_less_silica_eV": -0.917, "slab_gap_eV": 3.932, "highest_filled_state_shares": {"O": 0.96, "Si": 0.0, "Hf": 0.04, "Ta": 0.0, "Cs": 0.0}, "lowest_empty_state_shares": {"O": 0.35, "Si": 0.0, "Hf": 0.09, "Ta": 0.55, "Cs": 0.0}, "threshold_shift_V": -0.912, "largest_force_left_eV_per_angstrom": 0.082, "dopants": {"Cs": {"effective_coordination_number": 6.97, "oxygen_bond_angstrom": 3.232, "share_of_its_oxygens_on_Si": 0.31, "share_of_its_oxygens_on_Hf": 0.62}, "Ta": {"effective_coordination_number": 5.2, "oxygen_bond_angstrom": 1.956, "share_of_its_oxygens_on_Si": 0.23, "share_of_its_oxygens_on_Hf": 0.65}}, "Si_O_Si_bridges": 44, "oxygens_on_one_Si": 8, "O_O_bonds": 0}, "structure_from_the_learned_potentials": {"cell_angstrom": [10.5, 10.5, 30.0], "elements": "O O Si O O Si O O O O Si Si O Si O O Si Si Si O Si O O O Si Si O O O O Si Si O O O O Si O O O O O Si O Si Si O Si O O O O Si O O O O O O O O Si O Si Si Si O O Si O O O O O Hf O O O O O O Hf Hf Hf Hf O Hf Hf O O O O O O O Hf O Hf O O O O O O Hf O Hf Hf O O Hf O Hf O O O O O Hf Hf Hf O O Hf O O O Hf O O O Hf Hf O O Hf O O O O Hf Hf O O O Ta Cs Ta O O O O Ta O Ta Cs Ta O Ta O O O O O O O O O", "tags": "100111001101111001110010100101000110100000010100001100010110011111110101211221212111122111112222212112211222112221221111111122221112212212112222111111111111111111111111", "positions_angstrom": [[9.323, 6.767, 11.461], [4.109, 6.675, 7.435], [1.584, 4.051, 7.958], [9.166, 9.434, 12.151], [7.037, 5.727, 11.112], [1.589, 4.012, 11.124], [2.352, 7.379, 5.682], [8.678, 5.124, 7.575], [4.112, 1.754, 10.127], [8.738, 3.433, 9.651], [1.629, 8.667, 6.402], [8.281, 5.692, 12.094], [0.777, 7.937, 12.648], [1.592, 8.924, 9.562], [4.789, 6.87, 10.724], [1.655, 8.47, 8.028], [7.398, 9.168, 8.491], [6.996, 5.708, 14.802], [8.083, 10.408, 11.39], [2.774, 3.185, 11.856], [3.836, 0.393, 6.26], [2.869, 3.189, 7.49], [0.4, 5.826, 14.254], [0.127, 3.354, 7.794], [1.324, 6.472, 13.112], [7.943, 5.652, 6.211], [7.91, 9.407, 5.391], [0.111, 8.718, 10.159], [6.96, 10.434, 7.571], [2.543, 8.003, 10.485], [5.672, 6.67, 7.854], [6.789, 10.482, 5.95], [5.194, 10.15, 5.71], [2.135, 10.467, 9.634], [4.077, 8.487, 12.671], [5.534, 3.272, 6.616], [10.072, 8.199, 11.599], [0.074, 8.82, 5.914], [6.182, 8.06, 8.55], [6.534, 6.389, 6.523], [7.602, 4.289, 5.339], [2.514, 9.981, 6.008], [3.943, 3.288, 6.26], [4.513, 9.621, 10.212], [9.007, 8.393, 6.117], [4.037, 8.267, 11.056], [3.984, 0.674, 7.865], [2.973, 6.073, 6.429], [8.116, 2.613, 7.242], [3.692, 1.853, 5.506], [0.321, 2.991, 11.275], [1.814, 4.298, 9.556], [9.042, 3.619, 8.089], [3.614, 4.779, 5.606], [7.008, 1.477, 5.306], [0.284, 1.841, 18.367], [8.846, 6.849, 5.564], [1.45, 5.443, 11.86], [8.745, 4.123, 12.166], [8.65, 8.45, 7.715], [5.913, 5.393, 8.823], [3.718, 0.361, 9.442], [8.683, 1.452, 11.402], [9.208, 2.97, 11.116], [4.267, 2.764, 11.375], [5.63, 5.518, 10.42], [7.874, 6.232, 13.544], [4.964, 4.152, 10.926], [7.038, 2.917, 6.076], [7.826, 9.773, 9.919], [1.665, 5.462, 7.18], [5.087, 1.999, 12.515], [0.456, 5.994, 24.688], [9.391, 9.511, 20.917], [2.868, 4.496, 20.588], [8.096, 7.735, 22.679], [5.376, 0.74, 22.874], [4.125, 6.026, 21.14], [8.141, 2.483, 24.634], [9.52, 4.779, 18.554], [0.451, 2.494, 24.693], [9.1, 2.752, 18.95], [0.228, 6.195, 19.366], [6.012, 3.932, 20.559], [1.652, 5.586, 15.83], [0.449, 9.496, 24.694], [6.848, 4.234, 24.261], [2.242, 8.382, 17.521], [0.628, 9.578, 17.445], [6.701, 4.117, 14.631], [9.494, 6.355, 21.026], [1.597, 6.09, 20.878], [8.096, 4.232, 22.676], [8.14, 9.48, 24.64], [5.375, 4.239, 22.871], [1.598, 7.745, 24.265], [0.126, 0.742, 22.877], [3.401, 0.768, 20.164], [2.846, 7.751, 22.678], [9.18, 2.264, 20.88], [5.599, 6.609, 14.768], [8.096, 0.731, 22.681], [5.375, 7.743, 22.873], [4.211, 0.958, 14.794], [1.774, 2.964, 17.587], [0.124, 7.744, 22.878], [4.26, 2.49, 23.16], [6.847, 7.735, 24.264], [5.918, 4.451, 17.035], [1.541, 0.526, 20.261], [1.596, 0.744, 24.268], [8.145, 5.979, 24.634], [9.512, 2.489, 23.163], [6.858, 9.141, 20.475], [5.699, 2.488, 24.688], [2.892, 9.496, 24.639], [8.724, 7.324, 18.824], [5.455, 1.558, 16.93], [0.061, 10.276, 19.228], [2.912, 7.707, 20.616], [7.639, 5.638, 18.037], [3.167, 4.457, 16.791], [2.708, 6.674, 13.98], [7.708, 0.489, 20.661], [2.847, 4.242, 22.675], [2.897, 5.994, 24.629], [2.894, 2.498, 24.637], [9.514, 5.988, 23.162], [6.83, 6.073, 20.444], [3.921, 2.68, 21.03], [4.507, 4.499, 19.249], [9.51, 9.491, 23.166], [6.845, 0.734, 24.266], [1.241, 8.281, 19.538], [5.703, 5.988, 24.685], [4.264, 5.991, 23.157], [5.618, 9.3, 14.573], [0.126, 4.239, 22.877], [3.366, 6.953, 18.782], [3.939, 9.454, 20.99], [1.601, 4.242, 24.263], [4.259, 9.492, 23.164], [5.698, 9.488, 24.692], [2.846, 0.748, 22.682], [3.238, 9.277, 15.787], [7.924, 7.562, 20.597], [0.123, 1.719, 14.228], [4.466, 5.724, 17.652], [3.485, 6.928, 16.316], [6.746, 10.342, 12.25], [8.214, 2.73, 16.947], [7.29, 3.886, 19.118], [4.249, 7.968, 14.589], [0.942, 6.696, 17.325], [6.609, 2.85, 16.144], [8.377, 9.038, 16.101], [3.721, 0.645, 16.701], [8.613, 0.612, 18.879], [5.701, 0.609, 13.716], [7.0, 1.451, 14.703], [6.366, 1.978, 20.596], [0.735, 3.907, 16.187], [5.964, 6.819, 17.902], [3.485, 9.891, 18.274], [3.364, 1.864, 18.413], [7.922, 5.999, 16.104], [2.151, 1.45, 16.234], [1.501, 4.308, 19.156]]}, "structure_after_r2SCAN": {"cell_angstrom": [10.5, 10.5, 30.0], "elements": "O O Si O O Si O O O O Si Si O Si O O Si Si Si O Si O O O Si Si O O O O Si Si O O O O Si O O O O O Si O Si Si O Si O O O O Si O O O O O O O O Si O Si Si Si O O Si O O O O O Hf O O O O O O Hf Hf Hf Hf O Hf Hf O O O O O O O Hf O Hf O O O O O O Hf O Hf Hf O O Hf O Hf O O O O O Hf Hf Hf O O Hf O O O Hf O O O Hf Hf O O Hf O O O O Hf Hf O O O Ta Cs Ta O O O O Ta O Ta Cs Ta O Ta O O O O O O O O O", "tags": "100111001101111001110010100101000110100000010100001100010110011111110101211221212111122111112222212112211222112221221111111122221112212212112222111111111111111111111111", "positions_angstrom": [[9.294, 6.783, 11.439], [4.109, 6.675, 7.435], [1.584, 4.051, 7.958], [9.148, 9.45, 12.138], [7.01, 5.744, 11.114], [1.57, 4.021, 11.121], [2.352, 7.379, 5.682], [8.678, 5.124, 7.575], [4.075, 1.766, 10.124], [8.728, 3.449, 9.648], [1.629, 8.667, 6.402], [8.255, 5.715, 12.09], [0.753, 7.951, 12.626], [1.573, 8.936, 9.558], [4.764, 6.878, 10.713], [1.655, 8.47, 8.028], [7.398, 9.168, 8.491], [6.946, 5.752, 14.787], [8.065, 10.425, 11.389], [2.756, 3.208, 11.858], [3.836, 0.393, 6.26], [2.869, 3.189, 7.49], [0.362, 5.835, 14.214], [0.127, 3.354, 7.794], [1.299, 6.486, 13.087], [7.943, 5.652, 6.211], [7.91, 9.407, 5.391], [0.089, 8.732, 10.144], [6.96, 10.434, 7.571], [2.521, 8.015, 10.481], [5.672, 6.67, 7.854], [6.789, 10.482, 5.95], [5.194, 10.15, 5.71], [2.113, 10.479, 9.626], [4.052, 8.51, 12.658], [5.534, 3.272, 6.616], [10.046, 8.214, 11.582], [0.074, 8.82, 5.914], [6.182, 8.06, 8.55], [6.534, 6.389, 6.523], [7.602, 4.289, 5.339], [2.514, 9.981, 6.008], [3.943, 3.288, 6.26], [4.493, 9.629, 10.201], [9.007, 8.393, 6.117], [4.015, 8.277, 11.046], [3.984, 0.674, 7.865], [2.973, 6.073, 6.429], [8.116, 2.613, 7.242], [3.692, 1.853, 5.506], [0.298, 3.012, 11.281], [1.808, 4.296, 9.553], [9.042, 3.619, 8.089], [3.614, 4.779, 5.606], [7.008, 1.477, 5.306], [0.211, 1.921, 18.36], [8.846, 6.849, 5.564], [1.431, 5.462, 11.836], [8.717, 4.143, 12.162], [8.65, 8.45, 7.715], [5.913, 5.393, 8.823], [3.697, 0.369, 9.44], [8.656, 1.471, 11.388], [9.189, 2.988, 11.115], [4.24, 2.782, 11.366], [5.609, 5.528, 10.416], [7.84, 6.265, 13.534], [4.946, 4.159, 10.911], [7.038, 2.917, 6.076], [7.81, 9.782, 9.919], [1.665, 5.462, 7.18], [5.068, 2.03, 12.508], [0.388, 6.06, 24.677], [9.329, 9.582, 20.9], [2.798, 4.565, 20.584], [8.028, 7.801, 22.668], [5.308, 0.806, 22.863], [4.054, 6.092, 21.127], [8.073, 2.55, 24.623], [9.446, 4.846, 18.572], [0.383, 2.56, 24.682], [9.018, 2.818, 18.953], [0.168, 6.266, 19.358], [5.932, 3.981, 20.555], [1.579, 5.65, 15.827], [0.381, 9.563, 24.683], [6.781, 4.301, 24.25], [2.179, 8.457, 17.509], [0.563, 9.657, 17.438], [6.643, 4.162, 14.612], [9.433, 6.435, 21.012], [1.535, 6.164, 20.86], [8.028, 4.299, 22.665], [8.073, 9.546, 24.629], [5.308, 4.306, 22.86], [1.53, 7.811, 24.254], [0.058, 0.808, 22.866], [3.35, 0.828, 20.148], [2.778, 7.817, 22.667], [9.122, 2.327, 20.869], [5.547, 6.644, 14.753], [8.028, 0.798, 22.67], [5.308, 7.809, 22.862], [4.186, 1.013, 14.792], [1.71, 3.03, 17.58], [0.056, 7.811, 22.867], [4.192, 2.557, 23.149], [6.779, 7.802, 24.253], [5.833, 4.503, 17.016], [1.492, 0.603, 20.235], [1.528, 0.811, 24.257], [8.078, 6.045, 24.623], [9.444, 2.555, 23.152], [6.787, 9.206, 20.466], [5.632, 2.554, 24.677], [2.824, 9.562, 24.628], [8.645, 7.395, 18.806], [5.383, 1.622, 16.933], [0.002, 10.355, 19.216], [2.85, 7.774, 20.605], [7.579, 5.695, 18.035], [3.089, 4.525, 16.776], [2.672, 6.707, 13.961], [7.642, 0.538, 20.656], [2.779, 4.309, 22.664], [2.829, 6.061, 24.618], [2.826, 2.564, 24.626], [9.446, 6.055, 23.151], [6.776, 6.131, 20.436], [3.872, 2.752, 21.008], [4.437, 4.578, 19.236], [9.442, 9.558, 23.155], [6.777, 0.801, 24.254], [1.182, 8.361, 19.527], [5.635, 6.055, 24.674], [4.196, 6.058, 23.146], [5.564, 9.336, 14.569], [0.058, 4.306, 22.866], [3.293, 7.025, 18.764], [3.87, 9.521, 20.978], [1.533, 4.308, 24.252], [4.191, 9.558, 23.153], [5.631, 9.554, 24.681], [2.779, 0.815, 22.671], [3.181, 9.34, 15.772], [7.858, 7.627, 20.585], [-0.31, 1.985, 14.437], [4.396, 5.781, 17.652], [3.426, 6.994, 16.299], [6.732, 10.372, 12.257], [8.146, 2.8, 16.927], [7.199, 3.946, 19.104], [4.196, 8.005, 14.585], [0.882, 6.773, 17.316], [6.533, 2.909, 16.134], [8.232, 9.128, 16.196], [3.639, 0.722, 16.681], [8.538, 0.684, 18.872], [5.665, 0.643, 13.712], [6.96, 1.477, 14.713], [6.311, 2.034, 20.588], [0.637, 4.007, 16.23], [5.898, 6.872, 17.891], [3.421, 9.962, 18.261], [3.293, 1.928, 18.392], [7.85, 6.054, 16.099], [2.084, 1.546, 16.191], [1.44, 4.372, 19.151]]}, "run_times": ["melt and quench of 2 cells with the learned potential PET-MAD, 64 runs (168 atoms): 2,110 to 6,771 s each on 4 vCPUs (AMD EPYC, Intel Xeon).", "r²SCAN relaxation, 128 runs (168 atoms): 144 to 1,174 s each on 16 vCPUs (AMD EPYC, Intel Xeon).", "HSE06 single point, 4 runs (168 atoms): 467 to 1,101 s each on 16 vCPUs (AMD EPYC)."]}